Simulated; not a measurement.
{"series": "the reactions of one N vacancy (at N253, a vacancy of N) in a stack of Si₃N₄ on the polar faces of GaN, by the reagent", "what_changes": "the reagent", "about": "These values are gathered from the members' own records, and the series may have further members that aren't given here. A pair of members is compared in the methods that have both. The methods disagree on it if two put it in opposite orders, each by more than any stated margin, and it's otherwise too close to tell if one is within that margin. Signs are counted likewise. A percentage is null where the mean size is within the margin. Agreement between methods doesn't show that they're right.", "quantities": [{"quantity": "the barrier from the start, in eV", "methods_and_checks": ["Plane-wave PAW DFT, with waves that fade out about a cutoff of 510 eV and end at 561, the one k-point (¼, ¼, ¼) and 0.01 eV of Gaussian smearing. A learned potential proposed each route, and r²SCAN and HSE06 each relaxed its ends and its elastic band, unless a member's note says otherwise. The other hybrids are single points on HSE06's path, and the other functionals on r²SCAN's. Each member has its own lowest route, so the partner atoms can differ, as well as what the series changes. A route has a start and an end. Each is this route's own local minimum, with the reactants or the products side by side, and their lowest form can lie well under it. Against 10 measured activation energies of H₂'s reaction with dangling bonds and of the H's loss, with zero-point terms, HSE06 was 0.35 eV off on average (16% of their size). That missed our marks, but beat predicting no change between like cases. The others' mean misses were: HISS 0.36 eV (17%), r²SCAN 0.39 eV (18%). At the Si and Ge of a channel, its barriers counted from H₂ in the gas were on average 0.33 eV too low (21%), and its energies to free an H atom 0.48 eV too high (18%). Some of the measured barriers count from H₂ dissolved in the oxide, which could move that first error by 0.1 eV (6%) either way. Those are all in Si, SiGe, SiC or SiO₂, and no other material's, passivant's or step's energy was checked."], "members": [{"member": "H that leaves", "note": "The step is H in the N vacancy → the vacancy + H on a nearby anion, in a cell of charge +2. In HSE06 and r²SCAN the top still has the end's bonds unstretched. They change between other images, where a top of their own wasn't climbed, and could be higher. In HSE06 the path passes a well of at least 0.64 eV, so it is more than one step, and only one of its tops was climbed. In r²SCAN the path passes a well of at least 0.50 eV, so it is more than one step, and only one of its tops was climbed. In r²SCAN another route's end, with the products placed otherwise, lies 0.27 eV under this one's, so the barrier from there is that much higher.", "HSE06": 2.55, "HISS": 2.61, "r²SCAN": 2.5}, {"member": "H₂", "note": "The step is the N vacancy + H₂ → 2 H on its cations, in a cell of charge +1.", "HSE06": 0.5, "HISS": 0.49, "r²SCAN": 0.54}], "agreement": {"margin": 0.05, "all methods": {"on_each_member's_sign": {"agree": 2, "disagree": 0}, "on_each_pair's_order": {"agree": 1, "disagree": 0}}, "HISS against HSE06": {"on_each_member's_sign": {"agree": 2, "disagree": 0}, "on_each_pair's_order": {"agree": 1, "disagree": 0}, "mean_difference": 0.025, "mean_absolute_difference_as_percent_of_the_mean_size": 2.3, "mean_absolute_difference_in_changes_between_members_as_percent_of_their_mean_size": 3.4}, "r²SCAN against HSE06": {"on_each_member's_sign": {"agree": 2, "disagree": 0}, "on_each_pair's_order": {"agree": 1, "disagree": 0}, "mean_difference": -0.005, "mean_absolute_difference_as_percent_of_the_mean_size": 3.0, "mean_absolute_difference_in_changes_between_members_as_percent_of_their_mean_size": 4.4}}}, {"quantity": "the reverse barrier, in eV", "methods_and_checks": ["Plane-wave PAW DFT, with waves that fade out about a cutoff of 510 eV and end at 561, the one k-point (¼, ¼, ¼) and 0.01 eV of Gaussian smearing. A learned potential proposed each route, and r²SCAN and HSE06 each relaxed its ends and its elastic band, unless a member's note says otherwise. The other hybrids are single points on HSE06's path, and the other functionals on r²SCAN's. Each member has its own lowest route, so the partner atoms can differ, as well as what the series changes. A route has a start and an end. Each is this route's own local minimum, with the reactants or the products side by side, and their lowest form can lie well under it. Against 10 measured activation energies of H₂'s reaction with dangling bonds and of the H's loss, with zero-point terms, HSE06 was 0.35 eV off on average (16% of their size). That missed our marks, but beat predicting no change between like cases. The others' mean misses were: HISS 0.36 eV (17%), r²SCAN 0.39 eV (18%). At the Si and Ge of a channel, its barriers counted from H₂ in the gas were on average 0.33 eV too low (21%), and its energies to free an H atom 0.48 eV too high (18%). Some of the measured barriers count from H₂ dissolved in the oxide, which could move that first error by 0.1 eV (6%) either way. Those are all in Si, SiGe, SiC or SiO₂, and no other material's, passivant's or step's energy was checked."], "members": [{"member": "H that leaves", "note": "The step is H in the N vacancy → the vacancy + H on a nearby anion, in a cell of charge +2. In HSE06 and r²SCAN the top still has the end's bonds unstretched. They change between other images, where a top of their own wasn't climbed, and could be higher. In HSE06 the path passes a well of at least 0.64 eV, so it is more than one step, and only one of its tops was climbed. In r²SCAN the path passes a well of at least 0.50 eV, so it is more than one step, and only one of its tops was climbed. In r²SCAN another route's end, with the products placed otherwise, lies 0.27 eV under this one's, so the barrier from there is that much higher.", "HSE06": 2.43, "HISS": 2.39, "r²SCAN": 2.39}, {"member": "H₂", "note": "The step is the N vacancy + H₂ → 2 H on its cations, in a cell of charge +1.", "HSE06": 2.36, "HISS": 2.61, "r²SCAN": 2.34}], "agreement": {"margin": 0.05, "all methods": {"on_each_member's_sign": {"agree": 2, "disagree": 0}, "on_each_pair's_order": {"agree": 0, "disagree": 1}}, "HISS against HSE06": {"on_each_member's_sign": {"agree": 2, "disagree": 0}, "on_each_pair's_order": {"agree": 0, "disagree": 1}, "mean_difference": 0.105, "mean_absolute_difference_as_percent_of_the_mean_size": 6.1, "mean_absolute_difference_in_changes_between_members_as_percent_of_their_mean_size": 414.3}, "r²SCAN against HSE06": {"on_each_member's_sign": {"agree": 2, "disagree": 0}, "on_each_pair's_order": {"agree": 0, "disagree": 0, "too_close_to_tell": 1}, "mean_difference": -0.03, "mean_absolute_difference_as_percent_of_the_mean_size": 1.3, "mean_absolute_difference_in_changes_between_members_as_percent_of_their_mean_size": 28.6}}}, {"quantity": "the reaction energy, in eV", "methods_and_checks": ["Plane-wave PAW DFT, with waves that fade out about a cutoff of 510 eV and end at 561, the one k-point (¼, ¼, ¼) and 0.01 eV of Gaussian smearing. A learned potential proposed each route, and r²SCAN and HSE06 each relaxed its ends and its elastic band, unless a member's note says otherwise. The other hybrids are single points on HSE06's path, and the other functionals on r²SCAN's. Each member has its own lowest route, so the partner atoms can differ, as well as what the series changes. A route has a start and an end. Each is this route's own local minimum, with the reactants or the products side by side, and their lowest form can lie well under it. Against 10 measured activation energies of H₂'s reaction with dangling bonds and of the H's loss, with zero-point terms, HSE06 was 0.35 eV off on average (16% of their size). That missed our marks, but beat predicting no change between like cases. The others' mean misses were: HISS 0.36 eV (17%), r²SCAN 0.39 eV (18%). At the Si and Ge of a channel, its barriers counted from H₂ in the gas were on average 0.33 eV too low (21%), and its energies to free an H atom 0.48 eV too high (18%). Some of the measured barriers count from H₂ dissolved in the oxide, which could move that first error by 0.1 eV (6%) either way. Those are all in Si, SiGe, SiC or SiO₂, and no other material's, passivant's or step's energy was checked."], "members": [{"member": "H that leaves", "note": "The step is H in the N vacancy → the vacancy + H on a nearby anion, in a cell of charge +2. In HSE06 and r²SCAN the top still has the end's bonds unstretched. They change between other images, where a top of their own wasn't climbed, and could be higher. In HSE06 the path passes a well of at least 0.64 eV, so it is more than one step, and only one of its tops was climbed. In r²SCAN the path passes a well of at least 0.50 eV, so it is more than one step, and only one of its tops was climbed. In r²SCAN another route's end, with the products placed otherwise, lies 0.27 eV under this one's, so the barrier from there is that much higher.", "HSE06": 0.12, "HISS": 0.22, "r²SCAN": 0.12}, {"member": "H₂", "note": "The step is the N vacancy + H₂ → 2 H on its cations, in a cell of charge +1.", "HSE06": -1.86, "HISS": -2.12, "r²SCAN": -1.8}], "agreement": {"margin": 0.05, "all methods": {"on_each_member's_sign": {"agree": 2, "disagree": 0}, "on_each_pair's_order": {"agree": 1, "disagree": 0}}, "HISS against HSE06": {"on_each_member's_sign": {"agree": 2, "disagree": 0}, "on_each_pair's_order": {"agree": 1, "disagree": 0}, "mean_difference": -0.08, "mean_absolute_difference_as_percent_of_the_mean_size": 18.2, "mean_absolute_difference_in_changes_between_members_as_percent_of_their_mean_size": 18.2}, "r²SCAN against HSE06": {"on_each_member's_sign": {"agree": 2, "disagree": 0}, "on_each_pair's_order": {"agree": 1, "disagree": 0}, "mean_difference": 0.03, "mean_absolute_difference_as_percent_of_the_mean_size": 3.0, "mean_absolute_difference_in_changes_between_members_as_percent_of_their_mean_size": 3.0}}}]}